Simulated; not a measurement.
{"material": "Li on ZnO(10-10)", "family": "contacts to zinc oxide and gallium oxide", "design": {"semiconductor": "ZnO", "face": "(10-10)", "contact": "Li"}, "name": "Li on ZnO(10-10)", "semiconductor": "ZnO", "semiconductor_face": "(10-10)", "contact": "Li", "contact_structure": "bcc", "contact_space_group": "Im-3m", "spin": "none, so any magnetic order is left out", "terminating_element": null, "segregated_element": null, "method": "Periodic cells of alternating semiconductor and contact, each with two interfaces and its own orientation of the contact, which takes the strain. The learned potential PET-MAD chose each cell's endings and arrangement. Our DFT code then relaxed all but the semiconductor's middle in r²SCAN (PAW, 480 eV). A barrier joins r²SCAN's Fermi level to the bulk's HSE06 band edges through the electrostatic potential in that middle, with spin–orbit coupling in the valence edge. It and the interface energy are means of the cell's two interfaces. The interface energy is against the bulk semiconductor and the strained contact, whose strain energy is the learned potential's, at the chemical potentials given, which are in the middle of any range that is left free, and against the pure element for any added atoms. That with no reservoir has each cell at the potentials that favour it least, of those that the two crystals allow. A relaxation has settled once its forces are under 0.12 eV/Å and the next step promises under 0.03 eV, or once they are under 0.35 eV/Å and two steps have gained under 0.03 eV.", "check_against_measurements": {"summary": "This method failed its comparison with measurements on such contacts. Against published electron barriers of 28 contacts on ZnO and β-Ga₂O₃, it was 0.57 eV off (root mean square), and 0.28 eV too low on average. The difference between two contacts was 0.75 eV off, which is worse than the 0.25 eV of predicting none, as it makes barriers vary with the metal far more than measured ones do. Compounds and interface energies are unchecked. That comparison came before the search was made to favour stoichiometric faces, and a rerun of most of its cases was still worse than predicting none. The calculated gaps of ZnO and β-Ga₂O₃ are only 2.50 and 4.19 eV, against a measured 3.35 (as quoted in Allen's thesis, University of Canterbury, 2008) and 4.88 (as quoted by Mock et al., Physical Review B 96, 245205, 2017), so hole barriers are probably too low. So these values are this method's, and aren't known to be a real contact's.", "properties": {}}, "notes": ["every interface is clean and at 0 K; the search lets the outer 3 to 4 Å of each crystal mix, which for a reactive metal can take up most or all of the contact, as that may be only 11 Å thick", "the search is short and can miss the lowest arrangement, and the barriers have no image lowering or band bending", "the k-mesh is shifted to leave out the zone's centre, so states at a band's very edge aren't sampled; a negative barrier means that the Fermi level lies in the band, and its size is rough", "VASP supplied the band edges' small steps from the k-mesh to the true extrema, and the spin–orbit shift", "in choosing the cells, any more or less O than a stoichiometric face has was priced at whichever end of the semiconductor's range of chemical potentials favours it least"], "caution": "Some of these results are doubtful; see the notes after them.", "electron_barrier_eV": -0.52, "hole_barrier_eV": 3.02, "hse06_band_gap_eV": 2.5, "interface_energy_J_per_m2": -7.51, "interface_energy_with_no_reservoir_J_per_m2": -4.41, "values_are": "means over the cells", "cells_without_a_result": 0, "barrier_standard_error_eV": 0.27, "barrier_standard_error_is": "from the 0.27 eV by which such a contact's cells usually scatter", "chemical_potentials_against_the_elements_eV": {"Zn": -1.64, "O": -1.64, "Li": 0.0}, "cells": [{"contact_face": "(110)", "contact_strains_percent": [6.3, -6.8], "area_angstrom2": 33.8, "formula": "Li24O34Zn26", "electron_barrier_eV": -0.52, "hole_barrier_eV": 3.02, "interface_energy_J_per_m2": -7.51, "rough_electron_barriers_at_the_semiconductors_upper_and_lower_faces_from_the_field_in_its_middle_eV": [-0.71, -0.32], "k_mesh": [6, 6, 1], "largest_force_eV_per_angstrom": 0.102, "relaxation_settled": true, "thickest_mixed_layer_angstrom": 3.9, "contact_atoms": 24, "contact_atoms_over_3.6_angstrom_from_the_semiconductors": 0, "structure_from_the_learned_potential": {"lattice_angstrom": [[3.239, 5.226, 0.0], [-3.239, 5.226, 0.0], [0.51, 2.463, 29.768]], "species": ["O", "Li", "Zn", "Li", "Li", "Li", "O", "O", "O", "O", "Li", "Li", "Li", "Li", "O", "O", "Zn", "Zn", "O", "O", "Zn", "Zn", "Zn", "O", "Zn", "O", "Zn", "O", "Zn", "O", "Zn", "O", "Zn", "O", "Zn", "O", "Zn", "O", "Zn", "O", "Zn", "O", "Zn", "O", "Zn", "O", "Zn", "O", "Zn", "O", "Zn", "O", "Zn", "O", "Zn", "Zn", "O", "O", "Zn", "O", "Zn", "O", "Li", "Li", "Zn", "Li", "O", "O", "O", "O", "Li", "Li", "Li", "Li", "Li", "O", "Li", "Li", "Li", "Li", "Li", "Li", "Li", "Li"], "cartesian_positions_angstrom": [[-0.011, 6.588, -12.802], [1.308, 7.823, -12.282], [-0.031, 1.248, -11.155], [-0.01, 6.608, -10.812], [-0.01, 8.978, -10.229], [-0.014, 3.793, -10.669], [1.604, 7.878, -10.459], [-1.629, 7.884, -10.463], [-3.26, 5.445, -9.406], [-0.016, 5.262, -9.387], [1.574, 6.382, -9.184], [-1.613, 6.383, -9.202], [-1.345, 3.681, -8.869], [1.333, 3.701, -8.882], [0.005, 8.37, -7.575], [-0.0, 3.171, -7.507], [-0.009, 5.172, -7.353], [-0.005, 10.338, -7.425], [-1.642, 5.828, -6.559], [1.63, 5.825, -6.562], [1.608, 7.81, -6.513], [-1.604, 7.814, -6.52], [1.622, 5.223, -4.636], [1.623, 3.246, -4.685], [-1.622, 5.224, -4.636], [-1.621, 3.247, -4.683], [0.0, 2.62, -3.74], [0.0, 0.64, -3.74], [0.0, 7.846, -3.74], [0.0, 5.866, -3.74], [0.0, 0.008, -1.87], [0.0, 8.479, -1.87], [0.0, 5.233, -1.87], [0.0, 3.253, -1.87], [1.619, 2.62, -0.935], [-1.619, 5.866, -0.935], [-1.619, 2.62, -0.935], [1.619, 5.866, -0.935], [-1.619, 5.233, 0.935], [-1.619, 3.253, 0.935], [1.619, 5.233, 0.935], [1.619, 3.253, 0.935], [0.0, 7.846, 1.87], [0.0, 5.866, 1.87], [0.0, 2.62, 1.87], [0.0, 0.64, 1.87], [0.0, 5.233, 3.74], [0.0, 3.253, 3.74], [0.0, 0.008, 3.74], [0.0, 8.479, 3.74], [-1.618, 2.612, 4.623], [1.618, 5.861, 4.696], [1.617, 2.597, 4.608], [-1.617, 5.848, 4.71], [1.583, 5.185, 6.505], [-1.572, 5.19, 6.535], [1.59, 3.198, 6.545], [-1.606, 3.196, 6.571], [-0.023, 7.806, 7.351], [-0.001, 0.506, 7.522], [0.001, 2.536, 7.442], [0.017, 5.825, 7.562], [1.476, 6.674, 8.929], [0.036, 4.682, 9.122], [-0.022, 9.956, 9.223], [-1.563, 6.773, 9.109], [-0.0, 7.968, 9.492], [0.021, 2.745, 9.429], [-1.62, 5.298, 10.283], [1.612, 5.355, 10.206], [-1.535, 3.414, 10.289], [1.519, 3.474, 10.558], [-0.132, 1.4, 10.818], [0.063, 6.222, 10.857], [1.151, 10.574, 12.143], [0.414, 1.791, 12.563], [-1.514, 7.0, 13.87], [0.446, 9.555, 15.188], [0.058, 3.467, 13.116], [2.161, 6.42, 13.463], [-4.091, 5.063, 17.482], [-0.936, 7.906, 16.701], [-1.318, 2.662, 16.587], [0.402, 5.021, 15.391]]}, "structure_relaxed_in_r2scan": {"lattice_angstrom": [[3.239, 5.226, 0.0], [-3.239, 5.226, 0.0], [0.521, 2.581, 29.712]], "species": ["O", "Li", "Zn", "Li", "Li", "Li", "O", "O", "O", "O", "Li", "Li", "Li", "Li", "O", "O", "Zn", "Zn", "O", "O", "Zn", "Zn", "Zn", "O", "Zn", "O", "Zn", "O", "Zn", "O", "Zn", "O", "Zn", "O", "Zn", "O", "Zn", "O", "Zn", "O", "Zn", "O", "Zn", "O", "Zn", "O", "Zn", "O", "Zn", "O", "Zn", "O", "Zn", "O", "Zn", "Zn", "O", "O", "Zn", "O", "Zn", "O", "Li", "Li", "Zn", "Li", "O", "O", "O", "O", "Li", "Li", "Li", "Li", "Li", "O", "Li", "Li", "Li", "Li", "Li", "Li", "Li", "Li"], "cartesian_positions_angstrom": [[-0.003, 6.543, -12.767], [1.306, 7.809, -12.308], [-0.025, 1.346, -11.161], [-0.003, 6.611, -10.824], [-0.013, 8.997, -10.294], [-0.01, 3.82, -10.757], [1.605, 7.872, -10.465], [-1.63, 7.873, -10.471], [-3.256, 5.442, -9.419], [-0.014, 5.254, -9.391], [1.583, 6.38, -9.212], [-1.613, 6.376, -9.229], [-1.338, 3.688, -8.904], [1.317, 3.695, -8.912], [0.004, 8.377, -7.559], [-0.001, 3.187, -7.497], [-0.008, 5.186, -7.368], [-0.005, 10.345, -7.453], [-1.645, 5.838, -6.564], [1.633, 5.836, -6.566], [1.609, 7.818, -6.509], [-1.606, 7.821, -6.514], [1.622, 5.226, -4.647], [1.621, 3.251, -4.678], [-1.623, 5.227, -4.646], [-1.62, 3.252, -4.675], [0.0, 2.62, -3.74], [0.0, 0.64, -3.74], [0.0, 7.846, -3.74], [0.0, 5.866, -3.74], [0.0, 0.008, -1.87], [0.0, 8.479, -1.87], [0.0, 5.233, -1.87], [0.0, 3.253, -1.87], [1.619, 2.62, -0.935], [-1.619, 5.866, -0.935], [-1.619, 2.62, -0.935], [1.619, 5.866, -0.935], [-1.619, 5.233, 0.935], [-1.619, 3.253, 0.935], [1.619, 5.233, 0.935], [1.619, 3.253, 0.935], [0.0, 7.846, 1.87], [0.0, 5.866, 1.87], [0.0, 2.62, 1.87], [0.0, 0.64, 1.87], [0.0, 5.233, 3.74], [0.0, 3.253, 3.74], [0.0, 0.008, 3.74], [0.0, 8.479, 3.74], [-1.616, 2.615, 4.641], [1.618, 5.862, 4.694], [1.616, 2.599, 4.627], [-1.617, 5.849, 4.709], [1.584, 5.188, 6.506], [-1.58, 5.192, 6.536], [1.581, 3.204, 6.556], [-1.609, 3.202, 6.58], [-0.027, 7.801, 7.36], [-0.006, 0.5, 7.549], [-0.005, 2.534, 7.464], [0.014, 5.82, 7.587], [1.459, 6.647, 8.944], [0.021, 4.66, 9.147], [-0.046, 9.929, 9.253], [-1.566, 6.736, 9.108], [-0.01, 7.947, 9.521], [0.004, 2.724, 9.449], [-1.633, 5.27, 10.299], [1.597, 5.331, 10.244], [-1.554, 3.394, 10.307], [1.497, 3.428, 10.585], [-0.149, 1.387, 10.833], [0.033, 6.212, 10.878], [1.055, 10.506, 12.152], [0.482, 1.806, 12.53], [-1.408, 7.068, 13.824], [0.502, 9.576, 15.159], [0.123, 3.471, 13.086], [2.279, 6.485, 13.572], [-4.057, 5.15, 17.394], [-0.91, 7.968, 16.64], [-1.32, 2.715, 16.552], [0.461, 5.017, 15.443]]}}], "notes_on_the_results": {"notes": ["in cell 1 one or more of the contact's atoms have at least four O neighbours, as in their oxide, which the mixed layer's thickness can miss; the barrier is that of this reacted interface", "in cell 1 the two interfaces together hold much more O than the semiconductor's formula gives, as the search could add and remove atoms; a real contact with less O to draw on could have another barrier", "in cell 1 none of the contact's atoms is clear of the semiconductor's, so the Fermi level is the reacted layer's, which needn't be a metal", "at electron barriers under 0.37 eV the Fermi level is inside r²SCAN's own conduction band, whose electrons may hold the barrier up", "in its cell the two crystals have mixed, so the interface isn't abrupt: the barrier there is that of the mixed layer found, and not of the contact's own crystal and face, and the interface energy includes the heat of that reaction, as far as this thin cell and short search let it go", "the search could add or remove atoms at the chemical potentials given, as if from a reservoir, and the interface energy includes what that gained; had the two crystals been their only source, with pure elements left over, the same cells would give −4.41 J/m², or less if those elements reacted in turn", "in cell 1 the thin contact has sheared, changed its structure or lost its order, as most atoms in its middle have left its crystal's sites, and the interface energy includes what that gained"]}, "run_times": ["structure search with the learned potential PET-MAD, 5 runs (84 to 176 atoms): 427 to 1,039 s each on 16 vCPUs (AMD EPYC).", "r²SCAN relaxation in our DFT code (84 atoms): 44 s on 16 vCPUs (AMD EPYC).", "r²SCAN single point in our DFT code (84 atoms): 109 s on 16 vCPUs (AMD EPYC)."]}